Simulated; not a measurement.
{"molecule": "ZnMe(NHMe)", "what": "The cross section and rate for the ionisation of methyl(methylamido)zinc by electrons, with its polarisability, in the gas", "formula": "C2H7NZn", "ligands": {"Me": "methyl", "NHMe": "methylamido"}, "about": "Each species is calculated as one molecule in vacuum, in its lowest form found. Molecules are chosen to fill series, and some have never been made.", "series": ["The ions of MMe(NHMe), in the gas", "The ions of Zn(NHMe)X, in the gas", "The ions of ZnMeX, in the gas", "The ions of ZnMe₂₋ₙ(NHMe)ₙ, in the gas"], "method": {"structure": "The lowest form found of the neutral, a singlet, from starts that the learned potential OrbMol-v2 proposed. It was relaxed in ωB97X-D3(BJ), in PySCF.", "cross_section": "The binary-encounter-Bethe (BEB) model of Kim and Rudd (Phys. Rev. A 50, 3954), a formula with no fitted constant, on the binding and kinetic energies of Hartree–Fock orbitals from PySCF 2.15.1. Those are in def2-TZVP. The level with the largest share (100%) of the orbital that ωB97X-D3(BJ)'s ion lacks is moved to ωB97M-V's vertical ionisation energy, as is any that lies above that, and the others keep Hartree–Fock's energies, which are often too deep. The rates depend strongly on those levels, so they're rougher than the peak. It's the total over all the ions that a collision gives, but leaves out excitation followed by autoionisation. Orbitals of like energies are listed together. Atoms beyond Ne have that basis uncontracted, and SBKJC core potentials, after Huo and Kim (Chem. Phys. Lett. 319, 576). Ionisation from those cores is left out.", "on_G₀W₀'s_levels": "The same sum, on ωB97X-D3(BJ)'s orbitals in that basis, with their binding energies from PySCF's G₀W₀ (density-fitted, by analytic continuation), and with no level moved. Each estimates a band of the photoelectron spectrum, without spin–orbit coupling, though beyond about 20 eV a real band often breaks up into satellites. Levels that DFT puts deeper than 40 eV only keep DFT's energies, and are marked so. A level's make-up is Löwdin's, in the free atoms' orbitals.", "dipole_and_polarisability": "ωB97M-V without its VV10 term, in PySCF, with all electrons in x2c-TZVPPall and diffuse functions. The polarisability is the electronic part alone, from the dipole in small static fields."}, "checks_against_measurements": ["On 13 measured peak cross sections of main-group molecules (etchants, CO2 and halides of Si, Ga, Ge and Sn), BEB on Hartree–Fock's levels is off by a mean of 1.54 Å² (20.6%), and it misses the limits that were set beforehand (20% in values, 50% in their differences, and 85% of those with the right sign). Its mean signed error is -9.8%, and its largest is 3.71 Å². Its differences between related molecules are 38% off, and 10 of the 11 that are clearly not zero have the right sign. On those 13, BEB on G₀W₀'s levels is off by 22.7%, and misses the limits too. On 7 more (alcohols, oxides of nitrogen and C2H2), which are too few to judge, the two are off by 12.5% and 20.6%, or 16.1% and 19.5% with a rough value for SiMe4.", "The rates, and the cross sections away from the peak, aren't checked.", "On 240 measured photoelectron bands up to 20 eV, of 50 small closed-shell molecules with no metal (matched in order), G₀W₀ is off by a mean of 0.24 eV (1.6%) and at most 1.0 eV, which passes the limit of 3% that was set beforehand. On 58 measured first bands of closed shells, many with heavy atoms, G₀W₀ is off by a mean of 0.15 eV (1.3%) and at most 0.5 eV, which passes the limit of 3% that was set beforehand. Radicals' aren't checked.", "On 16 measured polarisabilities (of hydrides, halides, three metallocenes and OsO4), ωB97M-V is off by a mean of 0.31 Å³ (3.6%), which passes the limit of 6% that was set beforehand, as do its trends. It had no case like this one, so this counts as unchecked."], "vertical_ionisation_energy_eV": {"ωB97M-V": 8.06, "PBE0-D3(BJ)": 7.92, "r²SCAN-D4": 7.85, "B2GP-PLYP-D3(BJ)": 8.04, "CCSD(T)": 8.13}, "Hartree–Fock_orbitals_[binding_eV,kinetic_eV,electrons]": [[9.0, 43.8, 2, "moved to the ionisation energy"], [10.7, 31.5, 2], [12.5, 44.8, 2], [14.4, 30.1, 4], [14.7, 39.2, 2], [15.3, 27.6, 2], [16.5, 42.9, 2], [20.7, 250.1, 2], [21.2, 297.6, 8], [23.6, 47.3, 2], [24.8, 44.7, 2], [30.4, 48.7, 2], [105.7, 151.2, 6], [158.0, 79.2, 2], [305.1, 436.0, 4], [421.8, 601.9, 2]], "BEB_cross_section_Å²": {"10 eV": 0.355, "12 eV": 0.851, "15 eV": 1.86, "20 eV": 4.22, "30 eV": 7.63, "50 eV": 10.6, "70 eV": 11.3, "100 eV": 11.1, "200 eV": 9.17, "500 eV": 5.69, "1000 eV": 3.57}, "its_peak": {"eV": 78, "Å²": 11.3}, "BEB_rate_coefficient_for_Maxwellian_electrons_m³_per_s": {"kT = 2 eV": {"value": 4.7e-16, "with_the_methods'_highest_and_lowest_ionisation_energies": [4.5e-16, 5.2e-16]}, "kT = 3 eV": {"value": 3e-15, "with_the_methods'_highest_and_lowest_ionisation_energies": [2.9e-15, 3.2e-15]}, "kT = 5 eV": {"value": 1.6e-14, "with_the_methods'_highest_and_lowest_ionisation_energies": [1.6e-14, 1.7e-14]}, "kT = 10 eV": {"value": 7.9e-14, "with_the_methods'_highest_and_lowest_ionisation_energies": [7.9e-14, 8.1e-14]}}, "on_G₀W₀'s_levels": {"G₀W₀_levels_[binding_eV,kinetic_eV,electrons,make-up]": [[8.3, 47.7, 2, "83% N 2p"], [10.4, 34.2, 2, "64% C 2p"], [11.9, 54.8, 2, "27% N 2p, 24% C 2p"], [13.7, 40.0, 2, "56% C 2p, 37% H 1s"], [13.7, 48.0, 4, "44% C 2p, 29% H 1s"], [14.4, 29.8, 2, "55% C 2p, 30% H 1s"], [15.2, 86.9, 2, "32% C 2p, 25% N 2p"], [16.7, 289.5, 8, "95% Zn 3d"], [17.0, 209.3, 2, "68% Zn 3d"], [21.2, 42.8, 2, "35% H 1s, 30% C 2s"], [21.9, 38.3, 2, "52% C 2s, 40% H 1s"], [26.3, 48.9, 2, "49% N 2s, 20% C 2s"], [90.1, 150.6, 6, "100% Zn 3p", "DFT's"], [137.4, 78.8, 2, "99% Zn 3s", "DFT's"], [279.2, 435.5, 4, "99% C 1s", "DFT's"], [390.9, 601.5, 2, "100% N 1s", "DFT's"]], "BEB_cross_section_Å²": {"10 eV": 0.284, "12 eV": 0.799, "15 eV": 1.95, "20 eV": 4.41, "30 eV": 8.01, "50 eV": 11.1, "70 eV": 11.9, "100 eV": 11.9, "200 eV": 9.94, "500 eV": 6.27, "1000 eV": 3.96}, "its_peak": {"eV": 81, "Å²": 12.0}, "BEB_rate_coefficient_for_Maxwellian_electrons_m³_per_s": {"kT = 2 eV": 4.4e-16, "kT = 3 eV": 2.9e-15, "kT = 5 eV": 1.7e-14, "kT = 10 eV": 8.3e-14}, "agreement": "Its first level, at 8.25 eV, is 2% above ωB97M-V's vertical ionisation energy. Its peak is 6% above that on Hartree–Fock's levels, and its rate at kT = 3 eV is 1% below theirs."}, "in_ωB97M-V": {"dipole_moment_D": 0.21, "mean_polarisability_Å³": 9.09}, "atoms_in_ωB97X-D3(BJ)_Å": "Zn 0.000 0.000 0.000; C -1.505 -1.199 -0.138; H -1.464 -1.964 0.643; H -1.513 -1.711 -1.103; H -2.451 -0.663 -0.031; C 1.846 2.114 -0.845; N 1.417 1.126 0.130; H 2.860 1.924 -1.222; H 1.828 3.137 -0.445; H 1.180 2.104 -1.713; H 2.014 1.114 0.941", "run_times": ["ωB97X-D3(BJ) relaxations of a neutral species, with its vibrations, and its single points in four functionals and with spin–orbit coupling, and its ions at that structure, its Hartree–Fock orbitals and its dipole in small fields, in PySCF (11 atoms): 409 s on 4 vCPUs (AMD EPYC).", "ωB97X-D3(BJ) single points of a neutral and its cation, with the neutral's Hartree–Fock orbitals and G0W0 levels, in PySCF (11 atoms): 84 s on 4 vCPUs (AMD EPYC)."]}